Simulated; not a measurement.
{"formula": "WFeAl", "space_group": "I4mm", "property": "orbital make-up of the electronic states", "method": {"name": "r²SCAN, with Löwdin's projections of the states", "program": "our DFT code", "known_error": "In our tests on 61 crystals, our DFT code and VASP agreed within 0.05 eV on a centre and 1 point on a share nine times in ten, but another choice of orbitals often changes a share by 10 to 60% of itself, and typically moves a centre by 0.1 eV, or by 0.3 for an early metal's d and 0.7 for a metal's p."}, "notes": ["Our DFT code projects the states on free atoms' orbitals, made orthogonal by Löwdin's method, and our own script averages over energy, so counts and shares are approximate.", "A shell's centre is the mean energy of the middle 80% of its filled states, over all its element's atoms, and its marks are the means around their 10% and 90% points. Its count includes its share of the bonds, so a formally empty shell has one too.", "Energies are from the Fermi level, and states are counted down to −12 eV, or −17 for W 5d and Al 3p. A shell may have gaps between its marks, so its centre is a mean and needn't be a level. Weight in a distant band can pull a mark far out, and the centre too.", "Densities of states are of both spins, and are converged to about 5%, except beside narrow peaks and in dips. Those at the Fermi level are averaged over about 0.1 eV, so beside a steep edge they take in its tail.", "The rest of the states lies in shells that aren't named, such as most elements' outer s, or in no orbital, as between the atoms. Most metals' empty p shells aren't projected on, so their neighbours' counts and shares take in part of that weight.", "These states are calculated without spin–orbit coupling, which would split W 5d.", "The remaining notes are on the crystal's structure and ground state.", "r²SCAN puts the magnetic metals Cr, Fe and Co too low in energy beside many of their compounds, so one that has been made can seem unstable, most of all where that element is among its competing phases.", "r²SCAN can give a metal moments that are too large, or that the real one lacks, and can choose the wrong order."], "values": {"filled_shells": {"W 5d": {"electrons_per_atom": 5.1, "centre_eV": -2.61, "lower_mark_eV": -5.2, "upper_mark_eV": -0.5}, "Fe 3d": {"electrons_per_atom": 6.9, "centre_eV": -2.11, "lower_mark_eV": -4.1, "upper_mark_eV": -0.7}, "Al 3p": {"electrons_per_atom": 2.4, "centre_eV": -3.93, "lower_mark_eV": -7.6, "upper_mark_eV": -1.3}}, "states_at_the_fermi_level_per_eV_per_atom": 0.43, "mean_states_per_eV_per_atom_in_ranges_from_the_fermi_level": {"−1.5 to 0 eV": 1.08, "−0.3 to 0 eV": 0.57, "0 to 0.3 eV": 0.38, "0 to 1.5 eV": 0.44}, "shares_at_the_fermi_level_percent": {"W 5d": 46, "Fe 3d": 37, "Al 3p": 8, "the rest": 9}, "states_at_the_fermi_level_per_eV_per_atom_of_its_element": {"W 5d": 0.59, "Fe 3d": 0.48, "Al 3p": 0.1}}, "structure": {"cell": {"a": 2.873, "c": 9.778}, "sites": [["W", "2a", 0, 0, 0], ["Fe", "2a", 0, 0, 0.3412], ["Al", "2a", 0, 0, 0.6908]], "relaxed_in": "r²SCAN", "starting_structure": "a calculated one from the Alexandria database"}, "ground_state": {"method": "r²SCAN", "program": "our DFT code", "energy_above_hull_meV_per_atom": 117, "magnetic_order": "antiferromagnetic"}, "notes_on_the_results": {"notes": ["Within 1.5 eV of the Fermi level the density of states, per eV and atom and averaged over about 0.1 eV, is highest (1.66) at −1.00 eV. It stays above half of that from −2.43 to −0.73 eV, which reaches beyond those 1.5 eV. Within 1.5 eV of the Fermi level it is lowest (0.24) at +0.85 eV."]}, "run_times": {"this_property": ["Our DFT code, r²SCAN single point with density of states (6 atoms, 900 k-points, 5,184-point k-mesh for the density of states, spin-polarised): 70 s on 16 vCPUs (Intel Xeon)."]}}